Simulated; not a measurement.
{"formula": "Ti4GaC3", "space_group": "P6_3/mmc", "property": "phonon-limited electrical resistivity", "method": {"name": "Harmonic phonons and their coupling to the electrons by linear response in r²SCAN, without spin–orbit coupling, and then the Boltzmann equation, whose result our own script scales to the converged plasma energy", "program": "dft", "known_error": "In our tests it gave 0.35 to 1.6 times the measured resistivities of 37 compounds, and typically 0.85 times."}, "notes": ["The mesh of phonons stands for a supercell 12 Å wide. The electrons' smearing of 0.4 eV, with which the phonons were calculated, can hide a weak charge-density wave. For the sums over the Fermi surface, the phonons and their coupling were interpolated onto a much denser mesh.", "The resistivity that is given without an axis is the inverse of the conductivity's mean over directions, the mean free path is a mean too, and the plasma energy a root mean square.", "The wire is a square one along the best of three directions at right angles, whose walls scatter every electron diffusely. Wires in other directions may differ: in our two tests on cubic metals, they gave up to 7% more in NiAl, and about twice as much in ReO₃.", "In our tests on 20 superconductors, λ in r²SCAN was typically 1.5 times the value inferred from experiment."], "caution": "Some of these results are doubtful; see the notes after them.", "values": {"resistivity_300K_microohm_cm": 19, "resistivity_by_axis_300K_microohm_cm": {"a": 14, "c": 76}, "resistivity_rise_300K_percent_per_K": 0.42, "resistivity_77K_microohm_cm": 2.4, "resistivity_of_8nm_wire_along_best_of_three_axes_300K_microohm_cm": 30, "current_weighted_mean_free_path_300K_nm": 13, "drude_lifetime_300K_fs": 26, "electronic_thermal_conductivity_by_wiedemann_franz_300K_W_per_m_K": 38, "plasma_energy_eV": 3.1, "plasma_energy_by_axis_eV": {"a": 3.7, "c": 1.6}, "root_mean_square_fermi_speed_1e6_m_per_s": 0.46, "states_of_both_spins_at_fermi_level_per_eV_per_atom": 0.21, "electron_phonon_coupling_lambda": 0.2, "transport_electron_phonon_coupling": 0.22, "phonon_energy_below_which_half_of_the_transport_coupling_lies_meV": 27, "phonon_energy_below_which_half_of_the_resistivity_at_77K_lies_meV": 12}, "structure": {"cell": {"a": 3.08, "c": 23.174}, "sites": [["Ti", "4e", 0, 0, 0.1554], ["Ti", "4f", "1/3", "2/3", 0.0517], ["Ga", "2c", "1/3", "2/3", 0.25], ["C", "2a", 0, 0, 0], ["C", "4f", "1/3", "2/3", 0.6099]], "relaxed_in": "r²SCAN", "starting_structure": "a calculated one from the Materials Project"}, "ground_state": {"method": "r²SCAN", "program": "dft", "energy_above_hull_meV_per_atom": 0, "magnetic_order": "none"}, "notes_on_the_results": {"notes": ["In μΩ cm, the resistivity is 1207 times the transport coupling, λ_tr, over the square of the plasma energy in eV, times 0.86 for how fully 300 K excites the phonons, and times 0.84 for the rest: the current favours the states that scatter least, and the bands change within kT of the Fermi level. The rise with temperature and the value at 77 K are by Ziman's formula, which at 77 K lay 10 to 80% above the full Boltzmann equation in our tests.", "The mean free path isn't scaled to the converged plasma energy, and its convergence with the mesh for the Fermi surface wasn't checked. With an eighth of the points on the mesh for the Fermi surface, the resistivity comes out within 1%, and the wire's differs by under 1%. The full mesh's density of states is within 3% of the converged one. The phonons' own mesh wasn't refined. At q = (0, 0, 0.5) and q = (0.5, 0, 0.5) in the reciprocal axes of the cell that is given, where a distortion would double the primitive cell, the phonons are merely interpolated, so an instability there could be missed."]}, "run_times": {"this_property": ["r²SCAN single point, 2 runs (16 atoms): 10 s (64 k-points) and 53 s (768 k-points) on 4 vCPUs (Intel Xeon).", "r²SCAN relaxation (16 atoms, 288 k-points, 5 steps): 14 s on 16 vCPUs (Intel Xeon).", "r²SCAN DFPT electron–phonon coupling with its ground state, Boltzmann resistivity and Eliashberg equations (16 atoms, 432 k-points, 16-point q-mesh, 8,192-point fine k- and q-mesh): 82 min on 60 vCPUs (Intel Xeon).", "Together these used 82 vCPU-hours."]}}